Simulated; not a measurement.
{"formula": "Ca3Zn2In4", "space_group": "C2/m", "property": "orbital make-up of the electronic states", "method": {"name": "r²SCAN, with Löwdin's projections of the states", "program": "our DFT code", "known_error": "In our tests on 61 crystals, our DFT code and VASP agreed within 0.05 eV on a centre and 1 point on a share nine times in ten, but another choice of orbitals often changes a share by 10 to 60% of itself, and typically moves a centre by 0.1 eV, or by 0.3 for an early metal's d and 0.7 for a metal's p."}, "notes": ["Our DFT code projects the states on free atoms' orbitals, made orthogonal by Löwdin's method, and our own script averages over energy, so counts and shares are approximate.", "A shell's centre is the mean energy of the middle 80% of its filled states, over all its element's atoms, and its marks are the means around their 10% and 90% points. Its count includes its share of the bonds, so a formally empty shell has one too.", "In our tests against measurement (in arXiv:1505.05245 and arXiv:2007.11150), r²SCAN put the d states of Zn and Cd 1.6 to 3.2 eV too high.", "Energies are from the Fermi level, and states are counted down to −17 eV. A shell may have gaps between its marks, so its centre is a mean and needn't be a level. Weight in a distant band can pull a mark far out, and the centre too.", "Densities of states are of both spins, and are converged to about 5%, except beside narrow peaks and in dips. Those at the Fermi level are averaged over about 0.1 eV, so beside a steep edge they take in its tail.", "The rest of the states lies in shells that aren't named, such as most elements' outer s, or in no orbital, as between the atoms. Most metals' empty p shells aren't projected on, so their neighbours' counts and shares take in part of that weight.", "The empty d shell of Ca is projected on for the shares, and not for the counts.", "The d shell of Ca is wide enough to take in part of the neighbours' states, so its weight at the Fermi level can be too high.", "These states are calculated without spin–orbit coupling, which would split In 5p."], "values": {"filled_shells": {"Zn 3d": {"electrons_per_atom": 10.0, "centre_eV": -7.58, "lower_mark_eV": -7.7, "upper_mark_eV": -7.5}, "In 5s": {"electrons_per_atom": 1.3, "centre_eV": -5.84, "lower_mark_eV": -8.0, "upper_mark_eV": -2.4}, "In 5p": {"electrons_per_atom": 3.0, "centre_eV": -2.28, "lower_mark_eV": -5.9, "upper_mark_eV": -0.6}}, "states_at_the_fermi_level_per_eV_per_atom": 0.3, "mean_states_per_eV_per_atom_in_ranges_from_the_fermi_level": {"−1.5 to 0 eV": 0.46, "−0.3 to 0 eV": 0.28, "0 to 0.3 eV": 0.31, "0 to 1.5 eV": 0.41}, "shares_at_the_fermi_level_percent": {"In 5p": 42, "Ca 3d": 35, "In 5s": 4, "the rest": 18}, "states_at_the_fermi_level_per_eV_per_atom_of_its_element": {"Ca 3d": 0.32, "Zn 3d": 0.005, "In 5s": 0.03, "In 5p": 0.29}}, "structure": {"cell": {"a": 11.131, "b": 4.744, "c": 9.242, "beta": 112.71}, "sites": [["Ca", "2a", 0, 0, 0], ["Ca", "4i", 0.3254, 0, 0.3517], ["Zn", "4i", 0.3994, 0, 0.7284], ["In", "4i", 0.0297, 0, 0.3593], ["In", "4i", 0.2578, 0, 0.9124]], "relaxed_in": "r²SCAN", "starting_structure": "a calculated one from the Alexandria database"}, "ground_state": {"method": "r²SCAN", "program": "our DFT code", "energy_above_hull_meV_per_atom": 16, "magnetic_order": "none"}, "notes_on_the_results": {"notes": ["Within 1.5 eV of the Fermi level the density of states, per eV and atom and averaged over about 0.1 eV, is highest (0.68) at −1.25 eV. It stays above half of that from −2.28 to −0.53 eV, which reaches beyond those 1.5 eV. Within 1.5 eV of the Fermi level it is lowest (0.28) at −0.15 eV."]}, "run_times": {"this_property": ["Our DFT code, r²SCAN single point with density of states, 2 runs (9 atoms, 9×9×9 k-mesh, 16×16×16 k-mesh for the density of states): 86 s to 1.7 min each on 16 vCPUs (AMD EPYC).", "Of these, the runs added for the analysis of the shells (methods run: r²SCAN) used 23 vCPU-minutes.", "Of these, the runs added for the analysis of the Fermi level (methods run: r²SCAN) used 27 vCPU-minutes.", "A calculation may also rest on runs that weren't added for it."]}}